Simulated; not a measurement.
{"formula": "TlBi2NpO8", "space_group": "C2/m", "property": "relaxed structure and formation energy", "method": {"name": "r²SCAN", "program": "dft", "known_error": "On compounds of Pa to Cm in our tests, with or without rVV10, it missed over 50 measured formation enthalpies by 0.07 to 0.08 eV per atom and 147 volumes by 2.2% on average."}, "notes": ["A learned potential took the relaxation's first steps, and DFT finished it. No distortion of lower symmetry was looked for, except any that an order of spins or orbitals brings, so the crystal may be unstable against one.", "The values with spin–orbit coupling rest on a further run, with no atom moved. All the others leave it out. With Pa to Cm we haven't tested the coupling's effect on the formation energy against measurement, and it can differ much between functionals and between programs.", "The hull is built from a list of measured and predicted phases of these elements, in the same method. Most of those were relaxed by a learned potential and then loosely by DFT, which in a few left the potential's cell as it was.", "In our tests the cohesive energies of Th to Cm missed by up to 1 eV per atom.", "Without spin–orbit coupling, which lowers free atoms of Tl, Pb, Bi and Po, the cohesive energy is too high.", "A label such as O1 counts that element's sites, in the structure's order.", "Our list of phases has no other structure of this formula, so none was compared.", "Neptunium has no stable isotope, so this crystal is radioactive.", "Its two gaps alone don't show whether spin–orbit coupling has inverted the bands.", "Where empty 5f levels set the gap, that in r²SCAN can be far narrower than a hybrid functional's, and we haven't tested it against measurement.", "With spin–orbit coupling a gap in r²SCAN is usually too narrow, unless the bands are inverted, so it needn't be nearer the real one than the gap without."], "caution": "Some of these results are doubtful; see the notes after them.", "values": {"formation_energy_eV_per_atom": -1.648, "energy_above_hull_meV_per_atom": 106, "cohesive_energy_eV_per_atom": 4.46, "band_gap_eV": 0.24, "gap_is_direct": false, "least_direct_gap_eV": 0.25, "density_g_per_cm3": 8.55, "volume_Å3_per_atom": 15.99, "magnetic_order": "none", "formation_energy_with_spin_orbit_eV_per_atom": -1.588, "band_gap_with_spin_orbit_eV": 0.11, "least_direct_gap_with_spin_orbit_eV": 0.18, "dimensions_of_bonding": 3, "is_polar": false, "nearest_neighbours_Å": {"Np–O": 1.88, "Tl–O": 2.02, "Bi–O": 2.13}, "neighbours": {"Tl": "6 O (2 at 2.02, 2 at 2.53 and 2 at 2.59 Å, the nearest two 180° apart)", "Bi": "6 O (5 at 2.13 to 2.36 and 1 at 2.70 Å)", "Np": "6 O (2 at 1.88, 2 at 2.05 and 2 at 2.16 Å) [NpO₆ octahedron, uneven bonds, angles 84 to 96°]", "O1": "1 Tl at 2.02 Å and 2 Bi at 2.36 Å", "O2": "1 Np at 2.05 Å and 2 Bi at 2.35 Å", "O3": "1 Np at 1.88 Å, 1 Tl at 2.59 Å and 1 Bi at 2.70 Å", "O4": "1 Bi at 2.13 Å, 1 Np at 2.16 Å and 1 Tl at 2.53 Å"}, "shortest_distances_of_other_pairs_Å": {"Tl–Np": 3.67, "Bi–Bi": 3.68, "Tl–Bi": 3.95, "Bi–Np": 3.96}, "lowest_mixture_of_other_formulas": [{"formula": "Bi2NpO6", "space_group": "Pca2_1", "share_of_atoms": 0.75, "formation_energy_eV_per_atom": -2.12, "structure_is_by_analogy": true}, {"formula": "Tl2O3", "space_group": "Ia-3", "share_of_atoms": 0.208, "formation_energy_eV_per_atom": -0.783, "structure_is_from": "the Materials Project"}, {"formula": "O2", "space_group": "C2/m", "share_of_atoms": 0.042, "formation_energy_eV_per_atom": -0.028, "structure_is_from": "the Materials Project"}], "energy_above_that_mixture_meV_per_atom": 106}, "structure": {"cell": {"a": 7.47, "b": 6.994, "c": 7.349, "beta": 91.97}, "sites": [["Tl", "2a", 0, 0, 0], ["Bi", "4i", 0.4799, 0, 0.7501], ["Np", "2c", 0, 0, 0.5], ["O", "4g", 0, 0.2892, 0], ["O", "4h", 0, 0.2927, 0.5], ["O", "4i", 0.1663, 0, 0.3144], ["O", "4i", 0.1943, 0, 0.7253]], "relaxed_in": "r²SCAN", "before_relaxation": {"source": "a calculated one from the Alexandria database", "space_group": "C2/m", "cell": {"a": 7.458, "b": 7.102, "c": 7.35, "beta": 90.74}, "sites": [["Tl", "2a", 0, 0, 0], ["Bi", "4i", 0.4889, 0, 0.7472], ["Np", "2c", 0, 0, 0.5], ["O", "4g", 0, 0.2898, 0], ["O", "4h", 0, 0.2941, 0.5], ["O", "4i", 0.1766, 0, 0.307], ["O", "4i", 0.1883, 0, 0.7134]]}}, "notes_on_the_results": {"notes": ["With a gap as narrow as this crystal's, r²SCAN can put the wrong valley lowest, as it does in Ge.", "Through its 6 O, Tl shares edges with 2 Np, and corners with 8 Bi. Through its 6 O, Bi shares edges with 2 Bi, and corners with 4 Tl and 4 Np. Through its 6 O, Np shares edges with 2 Tl, and corners with 8 Bi.", "The formation energy is relative to hcp Tl, rhombohedral Bi, α-Np and O₂ molecules.", "No lower state came from starting with parallel or opposed spins.", "The band gap is indirect, from a point near k = (0, 0.71, 0) to the zone-boundary point k = (1, 0, 0). At their nearest, the two edges' k-points lie 0.26 Å⁻¹ apart. The least direct gap lies at a point near k = (0, 0.71, 0). Here k is in the reciprocal axes of the conventional cell."]}, "run_times": {"relaxation_and_ground_state": ["The learned potential PET-OMat, first guess at the structure, which DFT may not use (12 atoms): 6 s on 4 vCPUs (AMD EPYC).", "r²SCAN single point, 10 runs (12 atoms): from 10 s (100 k-points, light settings) to 60 s (100 k-points, spin-polarised, light settings) on 4 vCPUs (Intel Xeon), summing to 4.1 min.", "r²SCAN single point, 11 runs (spin-polarised): from 15 s (24 atoms, 48 k-points, light settings) to 1.8 min (24 atoms, 54 k-points, light settings) on 16 vCPUs, summing to 11 min.", "r²SCAN relaxation (12 atoms, 96 k-points, 16 steps): 42 s on 16 vCPUs (Intel Xeon).", "r²SCAN single point with band energies (12 atoms, 108 k-points, bands at 203 k-points): 15 s on 16 vCPUs (Intel Xeon).", "r²SCAN single point with band energies (12 atoms, 108 k-points, bands at 32 k-points): 28 s on 4 vCPUs (Intel Xeon).", "r²SCAN+SOC single point with band energies, 2 runs (12 atoms, 64 k-points): 42 s (bands at 14 k-points) and 2.6 min (with a search for the band edges over many further k-points) on 16 vCPUs (Intel Xeon).", "Together these used 4.3 vCPU-hours."]}}